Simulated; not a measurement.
{"formula": "Cm2CBr2", "space_group": "P-3m1", "property": "relaxed structure and formation energy", "method": {"name": "r²SCAN+rVV10", "program": "dft", "known_error": "On compounds of Pa to Cm in our tests, with or without rVV10, it missed over 50 measured formation enthalpies by 0.07 to 0.08 eV per atom and 147 volumes by 2.2% on average."}, "notes": ["DFT took every step of the relaxation. No distortion of lower symmetry was looked for, except any that an order of spins or orbitals brings, so the crystal may be unstable against one.", "The values with spin–orbit coupling rest on a further run, with no atom moved and the spins started along c. All the others leave it out. With Pa to Cm we haven't tested the coupling's effect on the formation energy against measurement, and it can differ much between functionals and between programs.", "The hull is built from a list of measured and predicted phases of these elements, in the same method. Most of those were relaxed by a learned potential and then loosely by DFT, which in a few left the potential's cell as it was.", "In our tests the cohesive energies of Th to Cm missed by up to 1 eV per atom.", "The density takes Cm's mass number as 247.", "Our list of phases has no other structure of this formula, so none was compared.", "Nearly all the compounds of Cm from which the hull is built are copies of like elements' compounds, so a missing competing phase is likelier than usual.", "Curium has no stable isotope, so this crystal is radioactive.", "Without a U, r²SCAN+rVV10 can turn an insulating oxide or halide with moments into a metal."], "caution": "Some of these results are doubtful; see the notes after them.", "structure": {"cell": {"a": 3.821, "c": 9.866}, "sites": [["Cm", "2d", "1/3", "2/3", 0.1392], ["C", "1a", 0, 0, 0], ["Br", "2d", "1/3", "2/3", 0.6609]], "relaxed_in": "r²SCAN+rVV10", "before_relaxation": {"source": "a guess, made by putting other elements into a known structure and scaling its cell", "space_group": "P-3m1", "cell": {"a": 3.779, "c": 10.764}, "sites": [["Cm", "2d", "1/3", "2/3", 0.1246], ["C", "1a", 0, 0, 0], ["Br", "2d", "1/3", "2/3", 0.6844]]}}, "values": {"formation_energy_eV_per_atom": -1.325, "energy_above_hull_meV_per_atom": 33, "cohesive_energy_eV_per_atom": 5.12, "band_gap_eV": 0.0, "states_at_fermi_level_per_eV_per_atom": 0.06, "unenhanced_sommerfeld_coefficient_mJ_per_K2_per_mol_of_atoms": 0.15, "density_g_per_cm3": 8.87, "volume_Å3_per_atom": 24.94, "magnetic_order": "ferromagnetic", "kind_of_order_is_decided_in_this_method": false, "net_moment_μB_per_formula_unit": 14.0, "formation_energy_with_spin_orbit_eV_per_atom": -1.314, "band_gap_with_spin_orbit_eV": 0.0, "states_at_fermi_level_with_spin_orbit_per_eV_per_atom": 0.07, "dimensions_of_bonding": 2, "is_polar": false, "nearest_neighbours_Å": {"Cm–C": 2.6, "Cm–Br": 2.96}, "neighbours": {"Cm": "3 C at 2.60 Å and 3 Br at 2.96 Å [CmC₃Br₃ octahedron, angles 80 to 95°]", "C": "6 Cm at 2.60 Å", "Br": "3 Cm at 2.96 Å"}, "shortest_distances_of_other_pairs_Å": {"Cm–Cm": 3.52}, "lowest_mixture_of_other_formulas": [{"formula": "Cm4C2Br5", "space_group": "C2/m", "share_of_atoms": 0.55, "formation_energy_eV_per_atom": -1.475, "structure_is_by_analogy": true}, {"formula": "Cm4C2Br3", "space_group": "Pnma", "share_of_atoms": 0.45, "formation_energy_eV_per_atom": -1.214, "structure_is_by_analogy": true}], "energy_above_that_mixture_meV_per_atom": 33}, "notes_on_the_results": {"notes": ["The states at the Fermi level are averaged over about 0.1 eV. Its bands overlap so little that this average may be what gives it most of them, so they and the Sommerfeld coefficient are only rough.", "Through its 3 C and 3 Br, Cm shares edges with 9 Cm, and corners with 3 Cm (Cm–C–Cm 180°).", "The strongest bonds, judged by their lengths, form layers, and the shortest contact between those is Br–Br at 3.87 Å.", "The formation energy is relative to antiferromagnetic distorted double hcp Cm, graphite and solid Br₂.", "The relaxed crystal is itself among the listed phases, one built by analogy.", "The magnetic order is undecided, since the lowest states are too close to rank with confidence.", "It has no gap, as the valence and conduction bands overlap, by at least 0.08 eV.", "With spin–orbit coupling it has no gap, as the valence and conduction bands, of both spins together, overlap by at least 0.11 eV. Without it there is none, as they overlap by at least 0.08 eV. The two overlaps come from different k-points, so a change in them needn't all be the coupling's.", "r²SCAN+rVV10 can choose the wrong magnetic order in a metal."]}, "run_times": {"relaxation_and_ground_state": ["r²SCAN+rVV10 single point, 12 runs (spin-polarised): from 21 s (5 atoms, 243 k-points, light settings) to 40 s (5 atoms, 400 k-points, light settings) on 4 vCPUs (Intel Xeon), summing to 6.3 min.", "r²SCAN+rVV10 single point, 8 runs (spin-polarised, light settings): from 14 s (10 atoms, 162 k-points) to 45 s (20 atoms, 144 k-points) on 16 vCPUs (Intel Xeon), summing to 2.9 min.", "r²SCAN+rVV10 relaxation, 7 runs (spin-polarised): from 16 s (5 atoms, 400 k-points, 2 steps) to 2.4 min (10 atoms, 200 k-points, 11 steps) on 16 vCPUs, summing to 7.9 min.", "r²SCAN+rVV10 single point with band energies, 5 runs (5 atoms, 882 k-points, spin-polarised): from 17 s (bands at 22 k-points) to 76 s (bands at 639 k-points) on 16 vCPUs, summing to 3.0 min.", "r²SCAN+rVV10 single point with density of states (5 atoms, 144 k-points, 1,152-point k-mesh for the density of states, spin-polarised): 19 s on 16 vCPUs (Intel Xeon).", "r²SCAN+rVV10+SOC single point with density of states (5 atoms, 144 k-points, 1,152-point k-mesh for the density of states): 71 s on 16 vCPUs (Intel Xeon).", "r²SCAN+rVV10+SOC single point with band energies (5 atoms, 144 k-points, bands at 15 k-points): 2.4 min on 4 vCPUs (Intel Xeon).", "Together these used 4.7 vCPU-hours."]}}